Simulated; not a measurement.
{"formula": "Fe4CoSi", "space_group": "P4/mmm", "property": "magnetic ground state among collinear orders", "method": {"name": "r²SCAN", "program": "dft", "known_error": "On metals of V to Ni other than oxides and halides in our tests, it told rightly whether a magnet has a net moment or is an antiferromagnet in 82 of 96, made strong magnets' net moments 14% too large on average, and gave moments to 13 of 22 that have no magnetic order. Its competing phases and elements may have used one too. Put on one zero, their energies agreed within 0.13 meV per atom in nine of ten, but about one magnetic run in fifty ended in another state."}, "notes": ["The moments are spins alone, and a site's is that within a sphere whose radius is about 0.4 of its atom's shortest bond.", "A label such as Fe1 counts that element's sites, in the structure's order.", "r²SCAN puts the magnetic metals Cr, Fe and Co too low in energy beside many of their compounds, so one that has been made can seem unstable, most of all where that element is among its competing phases.", "r²SCAN can give a metal moments that are too large, or that the real one lacks, and can choose the wrong order."], "caution": "Some of these results are doubtful; see the notes after them.", "structure": {"cell": {"a": 2.846, "c": 8.261}, "sites": [["Fe", "2g", 0, 0, 0.3391], ["Fe", "2h", 0.5, 0.5, 0.1703], ["Co", "1a", 0, 0, 0], ["Si", "1d", 0.5, 0.5, 0.5]], "relaxed_in": "r²SCAN", "starting_structure": "a calculated one from the Alexandria database"}, "values": {"magnetic_order": "antiferromagnetic", "kind_of_order_is_decided_in_this_method": true, "net_moment_μB_per_formula_unit": 0.0, "site_moments_μB": {"Fe1": [1.84, -1.84], "Fe2": [2.94, -2.94], "Co": [1.86, -1.86]}, "list_of_orders": [{"order": "parallel spins", "energy_meV_per_magnetic_atom": 0}, {"order": "the ground state's order (spins opposed in none of the Co–Fe2 pairs at 2.47 Å, all of the Fe1–Fe1 pairs at 2.53 Å and none of the Fe2–Fe2 pairs at 2.76 Å)", "energy_meV_per_magnetic_atom": 0.9}, {"order": "spins opposed in half of the Co–Fe2 pairs at 2.47 Å, all of the Fe1–Fe1 pairs at 2.53 Å and all of the Fe2–Fe2 pairs at 2.76 Å (1.3 μB on Co)", "energy_meV_per_magnetic_atom": 169}]}, "ground_state": {"method": "r²SCAN", "program": "dft", "energy_above_hull_meV_per_atom": 69}, "notes_on_the_results": {"notes": ["By their coarse meshes of k-points, the list's energies can be several meV off.", "Spins are parallel out to 2.46 Å, and opposed in all of the Fe1–Fe1 pairs at 2.66 Å and in none of the Co–Fe1 pairs at 2.80 Å.", "This is the lowest state found from 37 collinear starts. The list's distances and energies, per Fe or Co atom, are from rougher runs with fewer k-points, on the structure relaxed from parallel spins. With the two compared states relaxed and with the full k-points, this state lies 13.6 meV per Fe or Co atom below parallel spins. The list leaves out further states, from +282 up.", "This order ends lower than in the list, after a relaxation that strains the crystal by up to 2.4%."]}}